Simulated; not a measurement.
{"title": "Selective deposition: H₂ [hydrogen] on what Ru(dmbd)(CO)₃ [tricarbonyl(2,3-dimethylbutadiene)ruthenium] leaves on amorphous Si₃N₄ with 4.3 NH₂ and 4.3 NH per nm²", "notation": "A star marks what is bound to the surface. ·H marks a molecule or ligand that has taken up a hydrogen. dmbd is 2,3-dimethylbutadiene and CO is carbonyl. Where an atom is called the face's, it may be the fragment's.", "series": [{"series": "Selective deposition: H₂ [hydrogen] on what Ru(dmbd)(CO)₃ [tricarbonyl(2,3-dimethylbutadiene)ruthenium] leaves on each surface", "what_changes": "the surface"}, {"series": "Selective deposition: H₂ [hydrogen] on what each precursor leaves on amorphous Si₃N₄ with 4.3 NH₂ and 4.3 NH per nm²", "what_changes": "the precursor"}, {"series": "Selective deposition: each co-reactant on what Ru(dmbd)(CO)₃ [tricarbonyl(2,3-dimethylbutadiene)ruthenium] leaves on amorphous Si₃N₄ with 4.3 NH₂ and 4.3 NH per nm²", "what_changes": "the co-reactant"}], "method": {"slab": "The slab was cut from a glass that learned NEP potentials quenched from the melt, and that r²SCAN+rVV10 relaxed to zero stress. Its lower part is held, and the cut bonds there are capped with H. The learned PET-MAD-S 1.6 annealed both the glass and the slab's top, and r²SCAN+rVV10 then chose among several forms. It carries the product of the fastest first reaction that was found, Ru(dmbd)(CO)₃ → Ru(dmbd)(CO)₂* + CO. For this record DFT relaxed all but the 39 held atoms of the slab's 126 (RuSi₃₁C₈H₃₈N₄₆O₂), in a periodic cell of 10.73 by 10.87 Å at 87° (1.16 nm²) that is 27.5 Å high.", "dft": "Plane-wave PAW DFT, with a cutoff of 540 eV (around which the plane waves fade out), the Γ point alone, Gaussian smearing of 0.01 eV and a dipole correction. Each gas is one molecule in a box, at the same cutoff. Structures were converged on r²SCAN+rVV10's own forces, to 0.03 eV/Å unless a doubt says otherwise, by our optimiser, in which a learned potential only chooses the next point. Each energy is then a single point with a search for lower electronic states, magnetic ones included. The values in HSE06-D3(BJ), optB88-vdW, rev-vdW-DF2 and ωB97M-V are such single points on r²SCAN+rVV10's structures, and not those methods' own minima or saddles.", "search_for_poses": "The bound state is the lowest unreacted one that the searches for reactions met, so only places near the reacting sites were tried.", "search_for_reactions": "The sorts of reaction were chosen by rule, from the molecule's groups and the face's sites. Each was searched with the potential PET-MAD (PET-MAD-S 1.6, learned from r²SCAN without spin), with D3(BJ) added, from many docked starts at a few sites of each kind, by climbing from half-made bonds and by driving them. A second search with a learned potential proposed further paths. DFT followed the likeliest paths of the likeliest sorts, going by their tops and by how firmly their products are held. A product is its own path's, and a lower one may lie at another site. A saddle has a negative curvature in DFT, and was followed down on both sides. No barrier was searched for between the gas, the bound state and a path's own start. A lower path, or another reaction altogether, may exist.", "warnings": "The optimiser's points go through the program's interface for dynamics, which can warn of a trajectory's energy whenever the search jumps to an unrelated structure. A real change of electronic state at a given structure shows against its single point, and is then listed as a doubt.", "states": "All of these are r²SCAN+rVV10's, unless a key names another method. An atom's number is its place in the cell, and a bonded neighbour is any atom within about 1.3 times the sum of the covalent radii, which at a saddle can be a mere contact. Energies count from the surface before the step, with any arriving gas far away. An imaginary wavenumber is from DFT's curvature along a direction that the optimiser's model gave, so its size is a lower limit. A slab's gap and edges are those of the whole thin slab at its k-points, surface states and underside included, so they aren't the material's own. Where a molecule has no bound empty level, its LUMO is a state of its box. The dipole is the whole cell's, and is positive where its positive end is on top. Lists of vibrations hold the other atoms still, and so can give a smaller imaginary one. Positions are those of the molecule and the atoms that hold it, with the vacuum along +z."}, "known_errors": ["This method's transition states missed our check against measurements: r²SCAN+rVV10 put 18 of 19, mostly of small molecules on silicon and metals, lower against the gas than experiments do, and was off by 0.38 eV on average (76% of their mean size, or 3.7 decades in a rate at 250 °C), and rev-vdW-DF2 by 0.30 eV (59%). A second check judged r²SCAN+rVV10's mean errors by pass marks that we fixed beforehand. Its measurements are mostly of small molecules, and its desorptions mostly of weakly bound ones, near 200 K. The 55 free-energy barriers to desorption from metals were 22% off, mostly too high, which passes, but is no better than guessing one value for all (rev-vdW-DF2 was 30% off, mostly too low, and misses). Without Au and Ag r²SCAN+rVV10's error is 32%, which would miss. The 31 on bare oxides and graphite were 18% off, which passes (rev-vdW-DF2 was 29% off, and misses). The 20 prefactors of desorption were 1.5 decades off, mostly too high, which only just passes, but is no better than guessing one value for all. The 16 free-energy barriers to a first reaction on metals were 26% off, mostly too low, which misses (rev-vdW-DF2 was 26% off, mostly too low, and misses). The 14 free-energy barriers to a layer's decomposition on metals were 51% off, mostly too high, which misses, and is no better than guessing one value for all (rev-vdW-DF2 was 50% off, and misses). The worst was four times too high, in a perfect layer that left its fragments no free site, and 3 more layers gave no value. The 10 chances that a precursor reacts at a collision were 4.2 decades off, too high in 8, which misses, and is no better than guessing one value for all (rev-vdW-DF2 was 4.0 decades off, too high in 8, and misses). About half of those references are our estimates from the dose that saturates a face, whereas the calculation is for its best site. The 12 chances that H₂ or CH₄ reacts at a collision with a metal were 1.6 decades off, too high in 12, which passes (rev-vdW-DF2 was 1.0 decades off, too high in 10, and passes). The 43 full layers' densities were 27% off, which misses. On metals the outcome was right for 42 of 43 molecules that react on heating, and 18 of 27 that leave whole, which misses. Another 5 of its slowest cases hadn't ended. No rate was checked for a precursor of Mo, Ru or Hf, on a native oxide, or for any precursor on a layer.", "In r²SCAN+rVV10, 39 bound states moved by 0.02 eV on average (1% of the binding), and by 0.2 eV at most. The tops of 34 fastest reactions moved by 0.11 eV (11% of the barrier): four were lower by 0.1 to 0.5 eV, and three were higher, the worst by 0.8 and 1.2 eV. Once a slower reaction's top fell by 0.5 eV, which made it the fastest. Both searches share their potentials and their rules for sites, so they can miss the same path.", "Outside the rates, energies are electronic ones, extrapolated to no smearing, with no zero-point, thermal or entropy terms and no spin–orbit coupling. They hold for this slab and coverage, and the slab's size wasn't varied for this case.", "The face is one ideal slab, without steps, defects or impurities other than any that its description names, and it carries one such molecule in each cell.", "These are calculated steps on ideal slabs, and no forecast of whether or where a film grows, even where the methods agree. A rule that we built on such steps called 22 of 50 published cases of selective deposition rightly (44%), where always saying “no selectivity” gets 25.", "The Si₃N₄ slab isn't in its lowest form. The values here count from the slab as it was prepared, unless they say otherwise."], "binding": {"value": {"quantity": "adsorption energy, which is negative where it binds. With its sign turned it's the barrier to desorption, if none lies in the way of adsorption", "eV": {"r²SCAN+rVV10": -0.08, "HSE06-D3(BJ)": -0.09, "optB88-vdW": -0.11, "rev-vdW-DF2": -0.08, "ωB97M-V": -0.1}, "agreement": "The slab's 5 methods with dispersion agree on the sign, and span 0.03 eV, about a value near zero."}, "held_by": "no bond or hydrogen bond, going by distances", "shortest_distances_Å": {"its H to the face's Si": 3.06}, "states": {"the surface alone": {"bonded_neighbours_Å": {"Si60": "N56 1.71, N67 1.74, N39 1.74, N70 1.76", "N70": "Si69 1.73, Si60 1.76, Si71 1.79"}, "bader_charges_e": {"Si60": 3.2, "N70": -2.39}, "gap_eV": {"r²SCAN+rVV10": 3.71, "HSE06-D3(BJ)": 4.52}, "band_edges_from_the_vacuum_eV": {"r²SCAN+rVV10": {"highest_filled": -5.19, "lowest_empty": -1.48}, "HSE06-D3(BJ)": {"highest_filled": -5.67, "lowest_empty": -1.15}}, "dipole_e_Å": 0.0}, "the free molecule": {"bonded_neighbours_Å": {"H127": "H128 0.74"}, "bader_charges_e": {"H127": 0.0}, "homo_lumo_gap_eV": {"r²SCAN+rVV10": 10.91, "HSE06-D3(BJ)": 11.49}}, "the bound molecule": {"bonded_neighbours_Å": {"Si60": "N56 1.71, N67 1.74, N39 1.74, N70 1.76", "N70": "Si69 1.73, Si60 1.76, Si71 1.79", "H127": "H128 0.75"}, "bader_charges_e": {"Si60": 3.2, "N70": -2.39, "H127": 0.01, "sum over the atoms from the gas": -0.01}, "gap_eV": {"r²SCAN+rVV10": 3.71, "HSE06-D3(BJ)": 4.55}, "dipole_e_Å": 0.02}}, "vibrations": {"method": "r²SCAN+rVV10, harmonic, with imaginary wavenumbers written as negative", "moving_atoms": "H2", "zero_point_energy_less_the_reactants_eV": 0.06, "wavenumbers_per_cm": [4363, 297, 282, 238, 154, 90]}, "positions_Å": "N39 3.39 10.56 10.81; N56 5.31 12.10 12.22; Si60 4.32 10.71 12.27; N67 5.22 9.28 12.68; Si69 2.13 9.36 12.87; N70 2.92 10.83 13.33; Si71 1.84 12.25 13.24; H127 5.11 11.15 15.19; H128 5.77 11.21 15.53"}, "reactions": [{"sort": "displacement of the whole fragment from the face", "equation": "Ru(dmbd)(CO)₂* + H₂ → Ru(dmbd)(CO)₂(H₂), which leaves the face", "reacting_bonds": {"where_the_path's_search_began": "at the grafted Ru", "bonds_to_form": ["Ru106–H128"], "bonds_to_break": ["Ru106–N100"], "pairs_that_the_search_drew_together": ["Ru106–H127"], "bonds_free_to_break_or_stay": ["H127–H128"]}, "outcome": "One saddle was found on the path.", "values": [{"quantity": "barrier, from the bound molecule to the highest saddle", "eV": {"r²SCAN+rVV10": 1.05, "HSE06-D3(BJ)": 1.09, "optB88-vdW": 1.07, "rev-vdW-DF2": 1.06, "ωB97M-V": 1.08}, "agreement": "The slab's 5 methods with dispersion span 0.04 eV, or 4% of r²SCAN+rVV10's value."}, {"quantity": "energy of the highest saddle, from the reactants apart", "eV": {"r²SCAN+rVV10": 0.97, "HSE06-D3(BJ)": 1.0, "optB88-vdW": 0.97, "rev-vdW-DF2": 0.98, "ωB97M-V": 0.98}, "agreement": "The slab's 5 methods with dispersion agree on the sign, and span 0.03 eV, or 3% of r²SCAN+rVV10's value."}, {"quantity": "reaction energy with all the products on the surface, from the reactants apart", "eV": {"r²SCAN+rVV10": 0.34, "HSE06-D3(BJ)": 0.29, "optB88-vdW": 0.47, "rev-vdW-DF2": 0.41, "ωB97M-V": 0.24}, "agreement": "The slab's 5 methods with dispersion agree on the sign, and span 0.23 eV, or 68% of r²SCAN+rVV10's value."}, {"quantity": "reaction energy with the by-product in the gas, from the reactants apart", "eV": {"r²SCAN+rVV10": 1.0, "HSE06-D3(BJ)": 1.04, "optB88-vdW": 1.25, "rev-vdW-DF2": 0.97, "ωB97M-V": 0.95}, "agreement": "The slab's 5 methods with dispersion agree on the sign, and span 0.30 eV, or 30% of r²SCAN+rVV10's value."}, {"quantity": "desorption energy of the by-product, which includes the surface's relaxation afterwards, with no barrier searched for", "eV": {"r²SCAN+rVV10": 0.66, "HSE06-D3(BJ)": 0.75, "optB88-vdW": 0.78, "rev-vdW-DF2": 0.56, "ωB97M-V": 0.71}, "agreement": "The slab's 5 methods with dispersion agree on the sign, and span 0.22 eV, or 33% of r²SCAN+rVV10's value."}], "states": [{"state": "the path's start", "is": "a minimum", "energy_eV": -0.08, "lengths_Å": {"Ru106–H128": 4.18, "Ru106–N100": 2.24, "Ru106–H127": 4.55, "H127–H128": 0.75}, "bonded_neighbours_Å": {"N100": "H102 1.02, H101 1.02, Si64 1.77, Ru106 2.24", "Ru106": "C125 1.86, C123 1.87, C107 2.13, C112 2.21, C108 2.21, C110 2.24, N100 2.24", "H127": "H128 0.75", "H128": "H127 0.75"}, "bader_charges_e": {"N100": -1.51, "Ru106": 0.88, "H127": 0.01, "H128": -0.01, "sum over the atoms from the gas": -0.01}, "gap_eV": {"r²SCAN+rVV10": 3.71, "HSE06-D3(BJ)": 4.55}, "dipole_e_Å": 0.02}, {"state": "the saddle", "is": "a saddle", "energy_eV": 0.97, "lengths_Å": {"Ru106–H128": 2.25, "Ru106–N100": 3.33, "Ru106–H127": 2.68, "H127–H128": 0.76}, "angles_deg": {"N100–Ru106–H128": 73, "H127–H128–Ru106": 117}, "imaginary_wavenumber_per_cm": 140, "bonded_neighbours_Å": {"N100": "H102 1.01, H101 1.01, Si64 1.71", "Ru106": "C123 1.86, C125 1.88, C107 2.10, C108 2.20, C112 2.24, C110 2.27", "H127": "H128 0.76", "H128": "H127 0.76"}, "bader_charges_e": {"N100": -1.61, "Ru106": 0.79, "H127": 0.03, "H128": -0.04}, "gap_eV": {"r²SCAN+rVV10": 2.17, "HSE06-D3(BJ)": 3.2}, "dipole_e_Å": 0.46}, {"state": "the path's end", "is": "a minimum", "energy_eV": 0.34, "lengths_Å": {"Ru106–H128": 1.77, "Ru106–N100": 4.12, "Ru106–H127": 1.77, "H127–H128": 0.86}, "bonded_neighbours_Å": {"N100": "H101 1.01, H102 1.01, Si64 1.71", "Ru106": "H128 1.77, H127 1.77, C123 1.88, C125 1.90, C107 2.15, C108 2.19, C112 2.21, C110 2.22", "H127": "H128 0.86, Ru106 1.77", "H128": "H127 0.86, Ru106 1.77"}, "bader_charges_e": {"N100": -1.6, "Ru106": 0.78, "H127": -0.01, "H128": -0.01}, "gap_eV": {"r²SCAN+rVV10": 3.26, "HSE06-D3(BJ)": 4.37}, "dipole_e_Å": 0.44}, {"state": "the surface after the step", "is": "a minimum", "bonded_neighbours_Å": {"N100": "H101 1.01, H102 1.01, Si64 1.71"}, "bader_charges_e": {"N100": -1.61}, "gap_eV": {"r²SCAN+rVV10": 3.88, "HSE06-D3(BJ)": 4.57}, "band_edges_from_the_vacuum_eV": {"r²SCAN+rVV10": {"highest_filled": -4.71, "lowest_empty": -0.83}, "HSE06-D3(BJ)": {"highest_filled": -5.34, "lowest_empty": -0.77}}, "dipole_e_Å": 0.36}, {"state": "the leaving gas", "is": "a molecule of RuC₈H₁₂O₂", "lengths_Å": {"Ru106–H128": 1.76, "Ru106–H127": 1.77, "H127–H128": 0.87}, "bonded_neighbours_Å": {"Ru106": "H128 1.76, H127 1.77, C123 1.89, C125 1.91, C107 2.15, C108 2.20, C112 2.21, C110 2.22", "H127": "H128 0.87, Ru106 1.77", "H128": "H127 0.87, Ru106 1.76"}, "bader_charges_e": {"Ru106": 0.77, "H127": -0.01, "H128": -0.02}, "homo_lumo_gap_eV": {"r²SCAN+rVV10": 4.29, "HSE06-D3(BJ)": 5.14}}], "vibrations_at_its_top": {"method": "r²SCAN+rVV10, harmonic, with imaginary wavenumbers written as negative", "moving_atoms": "C8H14NO2Ru", "zero_point_energy_less_the_reactants_eV": 0.03, "wavenumbers_per_cm": [4098, 3668, 3558, 3189, 3162, 3133, 3111, 3109, 3082, 3081, 3079, 3021, 3010, 2019, 1956, 1549, 1510, 1506, 1492, 1486, 1470, 1465, 1441, 1405, 1397, 1348, 1266, 1200, 1051, 1036, 1020, 1012, 997, 996, 920, 891, 838, 799, 758, 726, 690, 628, 592, 586, 537, 524, 515, 507, 496, 485, 475, 454, 439, 432, 420, 401, 393, 365, 333, 322, 295, 268, 197, 186, 166, 147, 140, 99, 96, 92, 68, 59, 43, 41, 29, 23, 11, -167]}, "positions_Å": {"the saddle": "Si64 7.89 7.48 12.55; N100 6.96 7.42 13.98; H101 6.11 7.93 14.15; H102 7.28 6.90 14.78; Ru106 7.66 9.24 16.68; C107 7.59 9.60 18.75; C108 6.26 9.92 18.24; C109 5.67 11.29 18.42; C110 5.61 8.86 17.57; C111 4.30 9.05 16.86; C112 6.30 7.62 17.41; H113 8.16 10.43 19.15; H114 7.74 8.68 19.30; H115 6.46 12.03 18.57; H116 5.07 11.60 17.56; H117 5.02 11.32 19.30; H118 4.10 10.07 16.55; H119 3.49 8.74 17.53; H120 4.23 8.41 15.98; H121 5.84 6.89 16.76; H122 6.87 7.20 18.23; C123 8.68 10.78 16.40; O124 9.32 11.73 16.26; C125 9.10 8.08 16.39; O126 9.99 7.34 16.36; H127 5.91 10.12 14.85; H128 6.34 10.49 15.36", "the surface after the step": "Si64 7.89 7.49 12.56; N100 6.97 7.41 14.00; H101 6.22 8.03 14.23; H102 7.40 7.00 14.82"}}, {"sort": "transfer of its hydrogen to the fragment's dmbd", "equation": "Ru(dmbd)(CO)₂* + H₂ → RuH(CO)₂(dmbd·H)*", "reacting_bonds": {"where_the_path's_search_began": "with its hydrogen going to a CH₂ bonded to one C and one Ru", "bonds_to_form": ["H128–C107", "Ru106–H127"], "bonds_to_break": ["H127–H128"], "bonds_free_to_break_or_stay": ["Ru106–C107"]}, "outcome": "One saddle was found on the path. DFT relaxed another start to a lower form of the product than the path's end, and that gives the reaction energy. No way to it was joined.", "values": [{"quantity": "barrier, from the bound molecule to the highest saddle", "eV": {"HSE06-D3(BJ)": 0.86, "optB88-vdW": 1.04, "rev-vdW-DF2": 1.02, "ωB97M-V": 0.97}}, {"quantity": "energy of the highest saddle, from the reactants apart", "eV": {"HSE06-D3(BJ)": 0.76, "rev-vdW-DF2": 0.94, "ωB97M-V": 0.87}}, {"quantity": "reaction energy with all the products on the surface, from the reactants apart", "eV": {"r²SCAN+rVV10": -0.6, "HSE06-D3(BJ)": -0.64, "optB88-vdW": -0.51, "rev-vdW-DF2": -0.47, "ωB97M-V": -0.65}, "agreement": "The slab's 5 methods with dispersion agree on the sign, and span 0.18 eV, or 30% of r²SCAN+rVV10's value."}], "states": [{"state": "the saddle", "is": "a saddle", "lengths_Å": {"H128–C107": 1.68, "Ru106–H127": 1.65, "H127–H128": 1.07, "Ru106–C107": 2.24}, "angles_deg": {"H127–H128–C107": 157, "Ru106–C107–H128": 47, "H128–H127–Ru106": 70, "C107–Ru106–H127": 87}, "imaginary_wavenumber_per_cm": 848, "bonded_neighbours_Å": {"Ru106": "H128 1.63, H127 1.65, C125 1.89, C123 1.91, C112 2.16, C107 2.24, N100 2.21", "C107": "H113 1.10, H114 1.10, C108 1.50, Ru106 2.24", "H127": "Ru106 1.65", "H128": "Ru106 1.63"}, "bader_charges_e": {"Ru106": 0.92, "C107": -0.21, "H127": -0.1, "H128": 0.12, "sum over the atoms from the gas": 0.02}, "gap_eV": {"r²SCAN+rVV10": 3.88, "HSE06-D3(BJ)": 4.76}, "dipole_e_Å": -0.04, "other_bonds_since_the_reactants": "Ru106–C108 and Ru106–C110 parted"}, {"state": "the products together on the surface", "bonded_neighbours_Å": {"Ru106": "H127 1.58, C123 1.86, C125 1.86, C112 2.26, C110 2.27, C108 2.32, N100 2.31", "C107": "H128 1.09, H113 1.09, H114 1.10, C108 1.51", "H127": "Ru106 1.58", "H128": "C107 1.09"}, "bader_charges_e": {"Ru106": 0.83, "C107": 0.07, "H127": -0.15, "H128": 0.0}, "gap_eV": {"r²SCAN+rVV10": 3.73, "HSE06-D3(BJ)": 4.66}, "dipole_e_Å": -0.05}]}, {"sort": "displacement of the fragment's CO", "equation": "Ru(dmbd)(CO)₂* + H₂ → Ru(dmbd)(CO)(H₂)* + CO, with the co-reactant's H–H bond parted", "reacting_bonds": {"where_the_path's_search_began": "at the grafted Ru", "bonds_to_form": ["Ru106–H128"], "bonds_to_break": ["Ru106–C125"], "pairs_that_the_search_drew_together": ["Ru106–H127"], "bonds_free_to_break_or_stay": ["H127–H128"]}, "outcome": "One saddle was found on the path.", "values": [{"quantity": "barrier, from the bound molecule to the highest saddle", "eV": {"r²SCAN+rVV10": 2.04, "HSE06-D3(BJ)": 2.02, "optB88-vdW": 1.99, "rev-vdW-DF2": 2.02, "ωB97M-V": 1.83}, "agreement": "The slab's 5 methods with dispersion span 0.21 eV, or 10% of r²SCAN+rVV10's value."}, {"quantity": "energy of the highest saddle, from the reactants apart", "eV": {"r²SCAN+rVV10": 1.96, "HSE06-D3(BJ)": 1.92, "optB88-vdW": 1.88, "rev-vdW-DF2": 1.94, "ωB97M-V": 1.74}, "agreement": "The slab's 5 methods with dispersion agree on the sign, and span 0.22 eV, or 11% of r²SCAN+rVV10's value."}, {"quantity": "reaction energy with all the products on the surface, from the reactants apart", "eV": {"r²SCAN+rVV10": 1.32, "HSE06-D3(BJ)": 1.16, "optB88-vdW": 1.34, "rev-vdW-DF2": 1.33, "ωB97M-V": 0.92}, "agreement": "The slab's 5 methods with dispersion agree on the sign, and span 0.42 eV, or 32% of r²SCAN+rVV10's value."}, {"quantity": "reaction energy with the by-product in the gas, from the reactants apart", "eV": {"r²SCAN+rVV10": 1.37, "HSE06-D3(BJ)": 1.3, "optB88-vdW": 1.41, "rev-vdW-DF2": 1.38, "ωB97M-V": 1.01}, "agreement": "The slab's 5 methods with dispersion agree on the sign, and span 0.40 eV, or 29% of r²SCAN+rVV10's value."}, {"quantity": "desorption energy of the by-product, which includes the surface's relaxation afterwards, with no barrier searched for", "eV": {"r²SCAN+rVV10": 0.05, "HSE06-D3(BJ)": 0.14, "optB88-vdW": 0.07, "rev-vdW-DF2": 0.05, "ωB97M-V": 0.09}, "agreement": "The slab's 5 methods with dispersion agree on the sign, and span 0.09 eV, about a value near zero."}], "states": [{"state": "the saddle", "is": "a saddle", "energy_eV": 1.96, "lengths_Å": {"Ru106–H128": 2.36, "Ru106–C125": 2.73, "Ru106–H127": 2.23, "H127–H128": 0.76}, "angles_deg": {"C125–Ru106–H128": 63, "H127–H128–Ru106": 71}, "imaginary_wavenumber_per_cm": 254, "bonded_neighbours_Å": {"Ru106": "C123 1.84, C108 2.11, C107 2.15, C110 2.15, C112 2.25, N100 2.28", "C125": "O126 1.14", "H127": "H128 0.76", "H128": "H127 0.76"}, "bader_charges_e": {"Ru106": 0.77, "C125": 1.08, "H127": -0.01, "H128": -0.01}, "gap_eV": {"r²SCAN+rVV10": 2.64, "HSE06-D3(BJ)": 3.61}, "dipole_e_Å": -0.04}, {"state": "the path's end", "is": "a minimum", "energy_eV": 1.32, "lengths_Å": {"Ru106–H128": 1.7, "Ru106–C125": 3.96, "Ru106–H127": 1.64, "H127–H128": 1.0}, "bonded_neighbours_Å": {"Ru106": "H127 1.64, H128 1.70, C123 1.85, C107 2.14, C108 2.19, C110 2.22, C112 2.23, N100 2.24", "C125": "O126 1.13", "H127": "H128 1.00, Ru106 1.64", "H128": "H127 1.00, Ru106 1.70"}, "bader_charges_e": {"Ru106": 0.77, "C125": 1.2, "H127": -0.02, "H128": -0.1}, "gap_eV": {"r²SCAN+rVV10": 3.34, "HSE06-D3(BJ)": 4.33}, "dipole_e_Å": 0.08}, {"state": "the surface after the step", "is": "a minimum", "lengths_Å": {"Ru106–H128": 1.63, "Ru106–H127": 1.58, "H127–H128": 1.74}, "bonded_neighbours_Å": {"Ru106": "H127 1.58, H128 1.63, C123 1.82, C107 2.15, C108 2.21, C110 2.31, C112 2.31, N100 2.24", "H127": "Ru106 1.58", "H128": "Ru106 1.63"}, "bader_charges_e": {"Ru106": 0.8, "H127": -0.11, "H128": -0.23}, "gap_eV": {"r²SCAN+rVV10": 3.58}, "band_edges_from_the_vacuum_eV": {"r²SCAN+rVV10": {"highest_filled": -5.09, "lowest_empty": -1.51}, "HSE06-D3(BJ)": {"highest_filled": -5.55, "lowest_empty": -1.15}}, "dipole_e_Å": 0.1}]}], "rates": {"about": "Rates are by transition-state theory, from each named method's energies on r²SCAN+rVV10's structures, with a value for each temperature. The spread is the range of the methods' logarithms. rev-vdW-DF2 and optB88-vdW are close kin, so their agreement shows little. Gases are ideal, with their translation, rigid rotation, symmetry number and spin. Calculated vibrations are r²SCAN+rVV10's harmonic ones, of the whole molecule and of the surface's light atoms that it engages. A small imaginary one counts as real, and any under 50 cm⁻¹ is raised to that. Every site is taken to cover 0.2 nm², to match the calculated one, to ignore its neighbours and to trap each molecule that strikes it while it's empty. Desorption follows from that by detailed balance. “At once” marks a constant over kT/h, about 10¹³ s⁻¹, where this theory fails and no spread is given. A reaction's rate is how fast an unreacted site is converted for good, if that were its only reaction. A product can fall back until its by-product leaves, or until a further step uses it up, which is assumed to take a second. Only the time that a site spends unreacted is counted, so a rate can exceed that step's. The rate includes the wait for a molecule, so it can't exceed the collisions, and methods that all reach that limit may still differ on the barrier. Tunnelling, other conformers and a weakly bound molecule's free gliding are left out, so the spread isn't the whole error. These are single steps on an ideal face, and not rates of growth.", "celsius": [150, 250, 350, 450], "log10_collisions_with_a_site_per_second": [5.3, 5.2, 5.2, 5.1], "the_whole_molecule": {"vibrations": "calculated", "entropy_of_adsorption_J_per_mol_K_at_250_C_and_1_bar": -78, "desorption": {"log10_rate_constant_per_second": {"r²SCAN+rVV10": ["at once", "at once", "at once", 13.2], "rev-vdW-DF2": ["at once", "at once", "at once", 13.2], "optB88-vdW": [12.9, 13.0, 13.0, 13.0], "HSE06-D3(BJ)": ["at once", "at once", 13.1, 13.0], "ωB97M-V": ["at once", "at once", 13.0, 13.0], "spread": [null, null, null, 0.2]}}, "log10_share_of_sites_taken_if_it_did_not_react": {"r²SCAN+rVV10": [-8.0, -8.0, -8.0, -8.0], "rev-vdW-DF2": [-8.0, -8.0, -8.0, -8.0], "optB88-vdW": [-7.7, -7.7, -7.8, -7.8], "HSE06-D3(BJ)": [-7.8, -7.9, -7.9, -7.9], "ωB97M-V": [-7.8, -7.8, -7.9, -7.9], "spread": [0.3, 0.3, 0.2, 0.2]}}, "reactions": [{"equation": "Ru(dmbd)(CO)₂* + H₂ → Ru(dmbd)(CO)₂(H₂), which leaves the face", "vibrations": "calculated", "over_its_transition_state_from_the_bound_molecule": {"log10_prefactor_per_second_at_250_C": 13.1, "arrhenius_activation_energy_eV_at_250_C": {"r²SCAN+rVV10": 1.04, "rev-vdW-DF2": 1.05, "optB88-vdW": 1.06, "HSE06-D3(BJ)": 1.09, "ωB97M-V": 1.07}, "log10_rate_constant_per_second": {"r²SCAN+rVV10": [0.8, 3.1, 4.7, 5.9], "rev-vdW-DF2": [0.6, 3.0, 4.7, 5.8], "optB88-vdW": [0.5, 2.9, 4.5, 5.7], "HSE06-D3(BJ)": [0.2, 2.7, 5.6], "ωB97M-V": [0.4, 2.9, 4.5, 5.7]}}, "log10_reverse_rate_constant_per_second": {"r²SCAN+rVV10": [6.7, 8.1, 9.1, 9.8], "rev-vdW-DF2": [8.7, 9.5, 10.2], "optB88-vdW": [8.3, 9.4, 10.1, 10.7], "HSE06-D3(BJ)": [5.8, 8.4, 9.2], "ωB97M-V": [5.5, 7.1, 8.2, 9.0]}, "desorption_of_its_by_product": {"log10_prefactor_per_second_at_250_C": 17.6, "arrhenius_activation_energy_eV_at_250_C": {"r²SCAN+rVV10": 0.54, "optB88-vdW": 0.67, "HSE06-D3(BJ)": 0.64, "ωB97M-V": 0.59}, "log10_rate_constant_per_second": {"r²SCAN+rVV10": [11.1, 12.4, "at once", "at once"], "rev-vdW-DF2": [12.3, "at once", "at once", "at once"], "optB88-vdW": [9.6, 11.2, 12.2, 12.9], "HSE06-D3(BJ)": [11.5, 12.5, 13.1], "ωB97M-V": [10.6, 11.9, 12.8, "at once"]}}, "log10_chance_that_a_colliding_molecule_reacts_before_it_leaves": {"r²SCAN+rVV10": [-12.5, -10.1, -8.5, -7.3], "rev-vdW-DF2": [-12.6, -10.2, -8.6, -7.3], "optB88-vdW": [-12.4, -10.1, -8.4, -7.2], "HSE06-D3(BJ)": [-12.8, -10.4, -8.7, -7.5], "ωB97M-V": [-12.6, -10.2, -8.5, -7.3], "spread": [0.4, 0.3, 0.3, 0.3]}, "log10_rate_per_site_per_second_if_it_were_the_only_reaction": {"r²SCAN+rVV10": [-7.3, -4.9, -3.3], "rev-vdW-DF2": [-5.0, -2.2], "optB88-vdW": [-7.2, -4.9, -3.3], "HSE06-D3(BJ)": [-7.6, -5.2, -3.5, -2.3], "ωB97M-V": [-7.3, -5.0, -2.2]}}, {"equation": "Ru(dmbd)(CO)₂* + H₂ → RuH(CO)₂(dmbd·H)*", "note": "By r²SCAN+rVV10 at 350 °C its product mostly falls back, so its rate rests on the assumed further step, and would be higher if that is quicker.", "vibrations": "calculated", "over_its_transition_state_from_the_bound_molecule": {"log10_prefactor_per_second_at_250_C": 10.7, "log10_rate_constant_per_second": {"r²SCAN+rVV10": [0.0], "rev-vdW-DF2": [-1.0, 1.3, 2.8, 3.8], "optB88-vdW": [-1.3, 1.0, 2.6, 3.7], "HSE06-D3(BJ)": [0.9, 2.8, 4.1, 4.9], "ωB97M-V": [-0.4, 1.7, 3.1, 4.2]}}, "log10_rate_per_site_per_second_if_it_were_the_only_reaction": {"rev-vdW-DF2": [-9.0, -7.6, -8.3], "optB88-vdW": [-8.9, -7.3, -7.7, -8.1], "HSE06-D3(BJ)": [-6.9, -5.9, -6.6, -7.1], "ωB97M-V": [-8.2, -6.3, -6.6, -7.1]}}, {"equation": "Ru(dmbd)(CO)₂* + H₂ → Ru(dmbd)(CO)(H₂)* + CO, with the co-reactant's H–H bond parted", "vibrations": "calculated", "over_its_transition_state_from_the_bound_molecule": {"log10_prefactor_per_second_at_250_C": 12.7, "log10_rate_constant_per_second": {"r²SCAN+rVV10": [-11.5, -6.9, -3.7, -1.5], "rev-vdW-DF2": [-11.2, -6.7, -3.6, -1.3], "optB88-vdW": [-10.8, -6.3, -3.3, -1.1], "HSE06-D3(BJ)": [-11.2, -6.6, -3.5, -1.3], "ωB97M-V": [-9.0, -4.9, 0.0]}}, "log10_rate_per_site_per_second_if_it_were_the_only_reaction": {"r²SCAN+rVV10": [-19.5, -14.9, -11.8, -9.5], "rev-vdW-DF2": [-19.2, -14.7, -11.6, -9.3], "optB88-vdW": [-18.5, -14.1, -11.1, -8.9], "HSE06-D3(BJ)": [-19.0, -14.5, -11.4, -9.2], "ωB97M-V": [-16.8, -12.7, -9.9, -7.9], "spread": [2.7, 2.2, 1.9, 1.6]}}]}, "run_times": ["r²SCAN+rVV10 relaxation, with the learned potential PET-MAD choosing the steps, 14 runs (105 to 128 atoms): 37 to 276 s each on 16 vCPUs (AMD EPYC, Intel Xeon).", "r²SCAN+rVV10 single point, with a search for lower electronic states, 26 runs (105 to 128 atoms): 56 to 218 s each on 16 vCPUs (AMD EPYC, Intel Xeon).", "r²SCAN+rVV10 relaxation of a molecule in the DFT code, with the learned potential PET-MAD choosing the steps, 2 runs (2 atoms): 12 to 13 s each on 8 vCPUs (AMD EPYC).", "r²SCAN+rVV10 single point of a molecule in the DFT code, with a search for lower electronic states, 2 runs (2 atoms): 18 to 21 s each on 8 vCPUs (AMD EPYC).", "search for the step's paths with the learned potential PET-MAD and D3(BJ), 3 runs (128 atoms): 4,527 to 7,625 s each on 16 vCPUs (AMD EPYC, Intel Xeon).", "first guesses at the step's saddles with the learned potential PET-MAD and D3(BJ), 3 runs (128 atoms): 297 to 665 s each on 16 vCPUs (AMD EPYC, Intel Xeon).", "searches for saddles and their ends with a learned potential, and not DFT, 9 runs (128 atoms): 8 to 534 s each on one shared H100.", "turning groups about their bonds, with no energies, 3 runs: 2 to 5 s each on 4 vCPUs (AMD EPYC, Intel Xeon).", "checks of the proposed structures with the learned potential PET-MAD and D3(BJ), 3 runs (128 atoms): 251 to 318 s each on 8 vCPUs (AMD EPYC).", "r²SCAN+rVV10 search for saddles and their ends in the DFT code, with the learned potential PET-MAD choosing the steps, 4 runs (128 atoms): 1,318 to 2,197 s each on 16 vCPUs (AMD EPYC, Intel Xeon).", "anneals by molecular dynamics, and relaxations with a learned potential, and not DFT, 4 runs (105 to 128 atoms): 25 to 60 s each on one shared H100.", "rev-vdW-DF2 single point of a molecule in the DFT code, with a search for lower electronic states, 2 runs (2 atoms): 10 to 18 s each on 8 vCPUs (AMD EPYC).", "optB88-vdW single point of a molecule in the DFT code, with a search for lower electronic states, 2 runs (2 atoms): 10 to 18 s each on 8 vCPUs (AMD EPYC).", "HSE06-D3(BJ) single point of a molecule in the DFT code, with a search for lower electronic states, 2 runs (2 atoms): 9 to 18 s each on 8 vCPUs (AMD EPYC).", "ωB97M-V single point of a molecule in the DFT code, with a search for lower electronic states, 2 runs (2 atoms): 25 to 102 s each on 8 vCPUs (AMD EPYC, Intel Xeon).", "rev-vdW-DF2 single point, with a search for lower electronic states, 2 runs (126 to 128 atoms): 32 to 34 s each on 16 vCPUs (AMD EPYC).", "optB88-vdW single point, with a search for lower electronic states, 2 runs (126 to 128 atoms): 59 to 65 s each on 16 vCPUs (Intel Xeon).", "HSE06-D3(BJ) single point, with a search for lower electronic states (126 atoms): 18 s on one H100.", "ωB97M-V single point, with a search for lower electronic states (126 atoms): 34 s on one H100.", "rev-vdW-DF2 single points on 3 structures in the DFT code, with a search for lower electronic states, 2 runs (128 atoms): 99 to 112 s each on 16 vCPUs (AMD EPYC).", "optB88-vdW single points on 3 structures in the DFT code, with a search for lower electronic states, 2 runs (128 atoms): 99 to 285 s each on 16 vCPUs (AMD EPYC, Intel Xeon).", "HSE06-D3(BJ) single points on 3 structures in the DFT code, with a search for lower electronic states, 2 runs (128 atoms): 41 to 54 s each on one H100.", "ωB97M-V single points on 3 structures in the DFT code, with a search for lower electronic states, 2 runs (128 atoms): 88 to 102 s each on one H100.", "rev-vdW-DF2 single points on 4 structures in the DFT code, with a search for lower electronic states, 2 runs (128 atoms): 258 to 272 s each on 16 vCPUs (AMD EPYC, Intel Xeon).", "optB88-vdW single points on 4 structures in the DFT code, with a search for lower electronic states, 2 runs (128 atoms): 130 to 195 s each on 16 vCPUs (AMD EPYC, Intel Xeon).", "HSE06-D3(BJ) single points on 4 structures in the DFT code, with a search for lower electronic states (128 atoms): 55 s on one H100.", "ωB97M-V single points on 4 structures in the DFT code, with a search for lower electronic states (128 atoms): 120 s on one H100.", "r²SCAN+rVV10 search for saddles and their ends in the DFT code, with the learned potential PET-MAD choosing the steps, 3 runs (128 atoms): 281 to 1,169 s each on one H100.", "r²SCAN+rVV10 search for saddles and their ends in the DFT code, with the learned potential PET-MAD choosing the steps (128 atoms): 1,198 s on 32 vCPUs (AMD EPYC).", "r²SCAN+rVV10 relaxation of a molecule in the DFT code, with the learned potential PET-MAD choosing the steps (23 atoms): 65 s on 16 vCPUs (AMD EPYC).", "r²SCAN+rVV10 single point of a molecule in the DFT code, with a search for lower electronic states (23 atoms): 43 s on 16 vCPUs (AMD EPYC).", "rev-vdW-DF2 single point of a molecule in the DFT code, with a search for lower electronic states (23 atoms): 56 s on 16 vCPUs (Intel Xeon).", "optB88-vdW single point of a molecule in the DFT code, with a search for lower electronic states (23 atoms): 30 s on 16 vCPUs (Intel Xeon).", "HSE06-D3(BJ) single point of a molecule in the DFT code, with a search for lower electronic states (23 atoms): 107 s on 16 vCPUs (Intel Xeon).", "ωB97M-V single point of a molecule in the DFT code, with a search for lower electronic states (23 atoms): 215 s on 16 vCPUs (Intel Xeon).", "HSE06-D3(BJ) single points on 4 structures in the DFT code, with a search for lower electronic states (128 atoms): 1,407 s on 16 vCPUs (Intel Xeon).", "ωB97M-V single points on 4 structures in the DFT code, with a search for lower electronic states (128 atoms): 2,811 s on 16 vCPUs (Intel Xeon).", "r²SCAN+rVV10 force constants by finite differences in the DFT code, 18 runs (23 to 128 atoms): 97 to 2,572 s each on 16 vCPUs (AMD EPYC, Intel Xeon).", "r²SCAN+rVV10 force constants by finite differences in the DFT code, 2 runs (2 atoms): 25 to 58 s each on 8 vCPUs (AMD EPYC, Intel Xeon).", "HSE06-D3(BJ) single point, with a search for lower electronic states (128 atoms): 221 s on 16 vCPUs (AMD EPYC).", "ωB97M-V single point, with a search for lower electronic states (128 atoms): 2,017 s on 16 vCPUs (Intel Xeon)."]}